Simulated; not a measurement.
{"formula": "TaCrPt6", "space_group": "P4/mmm", "property": "electric field gradients and quadrupole couplings", "method": {"name": "r²SCAN", "program": "dft", "known_error": "These runs use the DFT code's usual PAW data, as the ground state did."}, "notes": ["The gradients are for atoms at rest. Vzz is the tensor's principal value of largest size. A coupling is the size of eQVzz/h, for the isotope's tabulated quadrupole moment Q (Stone, IAEA, INDC(NDS)-0833, 2021). A site's number counts its element's sites in the structure's order.", "Spin–orbit coupling is left out, which can move the gradients at and beside Ta and Pt. In our tests it moved some heavy elements' by next to nothing, and Bi's in Bi₂Se₃ by over half.", "The gradients are those of the magnetic state, whose order, uneven filling of the orbitals or slight distortion can give a site a gradient or an asymmetry that the structure's symmetry forbids. Where it makes a site's atoms differ, the largest is given. An NQR line leaves out the hyperfine field of that order, which would split it.", "The remaining notes are on the crystal's structure and ground state.", "r²SCAN can give a metal moments that are too large, or that the real one lacks, and can choose the wrong order."], "caution": "Some of these results are doubtful; see the notes after them.", "values": {"sites": {"Ta": {"Vzz_1e21_V_per_m2": -3.58, "asymmetry": 0.0, "isotope": "181Ta", "quadrupole_coupling_size_MHz": 275, "highest_NQR_line_MHz": 58.9}, "Cr": {"Vzz_1e21_V_per_m2": -2.35, "asymmetry": 0.0, "isotope": "53Cr", "quadrupole_coupling_size_MHz": 8.52, "highest_NQR_line_MHz": 4.26}, "Pt1": {"Vzz_1e21_V_per_m2": -7.5, "asymmetry": 0.0, "Vzz_axis": "along c"}, "Pt2": {"Vzz_1e21_V_per_m2": -3.36, "asymmetry": 0.0, "Vzz_axis": "along c"}, "Pt3": {"Vzz_1e21_V_per_m2": -4.63, "asymmetry": 0.26, "Vzz_axis": "at right angles to c"}}}, "structure": {"cell": {"a": 3.947, "c": 7.859}, "sites": [["Ta", "1a", 0, 0, 0], ["Cr", "1b", 0, 0, 0.5], ["Pt", "1c", 0.5, 0.5, 0], ["Pt", "1d", 0.5, 0.5, 0.5], ["Pt", "4i", 0, 0.5, 0.2459]], "relaxed_in": "r²SCAN", "starting_structure": "a calculated one from the Alexandria database"}, "ground_state": {"method": "r²SCAN", "program": "dft", "energy_above_hull_meV_per_atom": 0, "magnetic_order": "ferromagnetic"}, "notes_on_the_results": {"notes": ["By Löwdin's projections in the DFT code, Pt1's d orbitals hold 8.93 electrons, and dxy + dx²−y² − (dxz + dyz)/2 − dz² is −0.04, with z along the axis of Vzz; Pt2's d orbitals hold 9.00 electrons, and dxy + dx²−y² − (dxz + dyz)/2 − dz² is +0.05, with z along the axis of Vzz; Pt3's d orbitals hold 8.96 electrons, and dxy + dx²−y² − (dxz + dyz)/2 − dz² is +0.01, with z along the axis of Vzz. These counts move charge from anions to cations, so they compare only between sites with like neighbours, and to about 0.03 electron. A positive imbalance makes Vzz more positive, but uneven p orbitals, which aren't counted, often outweigh it.", "The gradient at Pt1, Pt2 and Pt3 is what is left of large parts that cancel.", "At Ta and Cr, a coarser mesh of k-points may change the gradient by up to a quarter, or by 0.04 × 10²¹ V/m² where it is small.", "We haven't compared a gradient at Pt1, Pt2 and Pt3 with measurement, so the known error doesn't cover it."]}, "run_times": {"this_property": ["r²SCAN single point with electric field gradients (8 atoms, 3,150 k-points, spin-polarised): 72 s on 16 vCPUs (Intel Xeon).", "r²SCAN single point with electric field gradients on a coarser k-mesh as a check (8 atoms, 1,536 k-points, spin-polarised): 2.2 min on 4 vCPUs (Intel Xeon).", "r²SCAN single point (8 atoms, 784 k-points, spin-polarised): 73 s on 4 vCPUs (AMD EPYC).", "Together these used 33 vCPU-minutes."]}}